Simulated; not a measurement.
{"title": "Selective deposition: the packing of a layer of PhNMe₂ [N,N-dimethylaniline] on bare Cu(111)", "series": [{"series": "Selective deposition: a layer of PhNMe₂ [N,N-dimethylaniline] on each surface", "what_changes": "the surface"}, {"series": "Selective deposition: a layer of each inhibitor on bare Cu(111)", "what_changes": "the inhibitor"}], "layer": "a layer of C₈H₁₀N from PhNMe₂, held by C–Cu bonds", "equation": "PhNMe₂ → C₈H₁₀N* + ½ H₂", "notation": "A star marks what is bound to the surface.", "method": {"slab": "The slab was cut from the bulk crystal, with 4 atomic layers. The lowest 2 are held at the bulk's places. Its pattern was then repeated in a wider cell. For this record DFT relaxed all but the 54 held atoms of the slab's 108 (Cu₁₀₈), in a periodic cell of 13.08 by 13.08 Å at 120° (1.48 nm²) that is 27.5 Å high.", "dft": "Plane-wave PAW DFT, with a cutoff of 510 eV (around which the plane waves fade out), a 2×2 mesh of k-points shifted from Γ by 0.5 and 0.5 of a step, Gaussian smearing of 0.2 eV and a dipole correction. Each gas is one molecule in a box, at the same cutoff. Structures were converged on r²SCAN+rVV10's own forces, nearly always to 0.04 eV/Å, and to 0.1 unless a doubt says otherwise, by our optimiser, in which a learned potential only chooses the next point. Each energy is then a single point with a search for lower electronic states, magnetic ones included. The values in optB88-vdW, rev-vdW-DF2 and RPBE are such single points on r²SCAN+rVV10's structures, and not those methods' own minima or saddles. RPBE has no dispersion term, so can put a state that dispersion binds, as it does a large adsorbed molecule, far too high.", "form": "Its form is the product of a first reaction on the clean face: scission of one of its C–H bonds. Our rule on r²SCAN+rVV10's rates picked it as the likeliest to last, of the forms that were calculated. The hydrogen that it leaves on the face is taken to go as H₂, with no barrier calculated. The fragment may well go on to lose more, which this layer leaves out.", "search": "Molecules were added one at a time, from 405 starts in all, which the potential PET-MAD (PET-MAD-S 1.6, learned from r²SCAN without spin), with D3(BJ) added, relaxed and ranked. The molecules could change their sites, and evenly spaced starts were tried too. The best were also annealed from 450 K with a second learned potential. At each listed coverage DFT took a few steps from the best few of each search, and relaxed the lowest. A lower packing may exist."}, "known_errors": ["This method's transition states missed our check against measurements: r²SCAN+rVV10 put 18 of 19, mostly of small molecules on silicon and metals, lower against the gas than experiments do, and was off by 0.38 eV on average (76% of their mean size, or 3.7 decades in a rate at 250 °C), and rev-vdW-DF2 by 0.30 eV (59%). A second check judged r²SCAN+rVV10's mean errors by pass marks that we fixed beforehand. Its measurements are mostly of small molecules, and its desorptions mostly of weakly bound ones, near 200 K. The 55 free-energy barriers to desorption from metals were 22% off, mostly too high, which passes, but is no better than guessing one value for all (rev-vdW-DF2 was 30% off, mostly too low, and misses). Without Au and Ag r²SCAN+rVV10's error is 32%, which would miss. The 31 on bare oxides and graphite were 18% off, which passes (rev-vdW-DF2 was 29% off, and misses). The 20 prefactors of desorption were 1.5 decades off, mostly too high, which only just passes, but is no better than guessing one value for all. The 16 free-energy barriers to a first reaction on metals were 26% off, mostly too low, which misses (rev-vdW-DF2 was 26% off, mostly too low, and misses). The 14 free-energy barriers to a layer's decomposition on metals were 51% off, mostly too high, which misses, and is no better than guessing one value for all (rev-vdW-DF2 was 50% off, and misses). The worst was four times too high, in a perfect layer that left its fragments no free site, and 3 more layers gave no value. The 10 chances that a precursor reacts at a collision were 4.2 decades off, too high in 8, which misses, and is no better than guessing one value for all (rev-vdW-DF2 was 4.0 decades off, too high in 8, and misses). About half of those references are our estimates from the dose that saturates a face, whereas the calculation is for its best site. The 12 chances that H₂ or CH₄ reacts at a collision with a metal were 1.6 decades off, too high in 12, which passes (rev-vdW-DF2 was 1.0 decades off, too high in 10, and passes). The 43 full layers' densities were 27% off, which misses. On metals the outcome was right for 42 of 43 molecules that react on heating, and 18 of 27 that leave whole, which misses. Another 5 of its slowest cases hadn't ended. No rate was checked for a precursor of Mo, Ru or Hf, on a native oxide, or for any precursor on a layer.", "Of 30 random early layers that were searched again, twice as hard and from another seed, 28 (nine on conductors) were compared in r²SCAN+rVV10, as the other two had since been given another form. The full layer's count changed in 10 (36%), by one molecule in seven and by two in three, so its density is rough. At the same coverage the mean energy of adding moved by 0.05 eV on average (4% of its mean size), either way. The first molecule's moved by over 0.1 eV in five, and by 0.69 eV (32%) at most.", "Every molecule takes one form, that of the first on the clean face, and counts only if it lies about as close to the face as that. Later reactions, such as further bonds to the face or cross-links, are left out, as are the barriers to adding each molecule. The cell holds a whole number of molecules, so the density comes in steps of 0.67 per nm². A real layer has disorder and gaps that so small a cell can't show.", "Energies are electronic ones, extrapolated to no smearing, with no zero-point, thermal or entropy terms and no spin–orbit coupling. They hold for this slab and coverage, and the slab's size wasn't varied for this case.", "These are calculated steps on ideal slabs, and no forecast of whether or where a film grows, even where the methods agree. A rule that we built on such steps called 22 of 50 published cases of selective deposition rightly (44%), where always saying “no selectivity” gets 25."], "coverages": {"about": "An energy of adding is the equation's, for each molecule that was added since the row before, and is negative where that is favourable. Heights are those of each molecule's top atom above the clean face's four highest heavy atoms. The hidden share and the widest opening (a circle's diameter) are of the molecules' van der Waals spheres, seen from straight above. The spacing is the mean distance to the nearest molecule's foot. Charges are Bader's, for each molecule's largest fragment. All but the energies are r²SCAN+rVV10's.", "in_order": [{"molecules": 0, "per_nm2": 0.0, "dipole_e_Å": 0.01, "work_function_eV": 4.95}, {"molecules": 1, "per_nm2": 0.7, "energy_of_adding_eV": {"r²SCAN+rVV10": -0.45, "rev-vdW-DF2": -0.14, "optB88-vdW": -0.26, "RPBE": 1.58}, "bonds_to_the_face": {"C–Cu": {"for_each_molecule": 1.0, "mean_Å": 2.07}}, "heights_Å": [4.0], "spacing_Å": 13.1, "hidden_share": 0.34, "widest_opening_Å": 7.0, "charge_e": -0.04, "dipole_e_Å": 0.72, "work_function_eV": 4.08}, {"molecules": 2, "per_nm2": 1.3, "bonds_to_the_face": {"C–Cu": {"for_each_molecule": 1.0, "mean_Å": 2.07}}, "heights_Å": [4.0, 4.0], "spacing_Å": 3.7, "hidden_share": 0.67, "widest_opening_Å": 5.1, "charge_e": -0.14, "dipole_e_Å": 0.97, "work_function_eV": 3.77}, {"molecules": 3, "per_nm2": 2.0, "is": "the full layer", "bonds_to_the_face": {"C–Cu": {"for_each_molecule": 1.0, "mean_Å": 2.07}}, "heights_Å": [4.1, 4.5, 4.8], "spacing_Å": 4.7, "hidden_share": 0.94, "widest_opening_Å": 1.3, "charge_e": -0.16, "dipole_e_Å": 1.05, "work_function_eV": 3.67}, {"molecules": 4, "per_nm2": 2.7, "is": "one more than the full layer", "bonds_to_the_face": {"C–Cu": {"for_each_molecule": 1.0, "mean_Å": 2.08}}, "heights_Å": [5.3, 5.9, 5.9, 6.0], "spacing_Å": 5.4, "hidden_share": 0.98, "widest_opening_Å": 0.4, "charge_e": -0.11, "dipole_e_Å": 1.04, "work_function_eV": 3.68}]}, "full_layer": {"criterion": "By our own criterion the layer is full once further molecules would each gain over 0.5 eV less than the first, on average. That is the least limit that we use.", "molecules": 3, "per_nm2": 2.0, "count_by_each_method_among_the_listed_coverages": {"r²SCAN+rVV10": 3, "rev-vdW-DF2": 4, "optB88-vdW": 4, "RPBE": 4}}, "values": [{"quantity": "the energy of adding the first molecule", "eV": {"r²SCAN+rVV10": -0.45, "rev-vdW-DF2": -0.14, "optB88-vdW": -0.26, "RPBE": 1.58}, "agreement": "The slab's 3 methods with dispersion agree on the sign, and span 0.31 eV, or 69% of r²SCAN+rVV10's value. RPBE, without dispersion, has the opposite sign to r²SCAN+rVV10."}, {"quantity": "the mean energy of adding a molecule, up to the full layer", "eV": {"r²SCAN+rVV10": -0.29, "rev-vdW-DF2": -0.06, "optB88-vdW": -0.24, "RPBE": 1.65}, "agreement": "The slab's 3 methods with dispersion agree on the sign, and span 0.23 eV, or 79% of r²SCAN+rVV10's value. RPBE, without dispersion, has the opposite sign to r²SCAN+rVV10."}], "notes": ["On a 3×3 mesh of k-points, r²SCAN+rVV10 moves the first molecule's energy by -0.02 eV (4%).", "On a 3×3 mesh of k-points, r²SCAN+rVV10 moves the full layer's mean energy by -0.02 eV (8%)."], "structure": {"about": "The full layer as r²SCAN+rVV10 relaxed it, in Å, without the hydrogens on carbon. The vacuum lies along +z.", "cell_in_the_plane": [[13.08, 0.0], [-6.54, 11.33]], "molecules": ["C 0.81 1.02 14.40; N 0.31 2.16 15.10; C -1.11 2.18 15.34; C 0.99 3.36 15.03; C 0.32 4.60 15.17; C 1.02 5.79 15.10; C 2.40 5.80 14.89; C 3.07 4.59 14.74; C 2.38 3.38 14.78", "C -3.50 9.22 14.36; N -3.55 8.05 15.16; C -2.32 7.32 15.33; C -4.75 7.42 15.43; C -4.78 6.14 16.03; C -5.98 5.57 16.40; C -7.19 6.21 16.15; C -7.18 7.42 15.48; C -5.98 8.03 15.11", "C 7.51 2.69 14.39; N 6.91 1.66 15.16; C 5.49 1.76 15.37; C 7.53 0.44 15.35; C 6.82 -0.67 15.87; C 7.48 -1.84 16.18; C 8.85 -1.99 15.95; C 9.53 -0.94 15.35; C 8.89 0.26 15.05"], "atoms_of_the_face_that_they_are_bonded_to": "Cu 0.70 1.21 12.35; Cu 7.27 2.50 12.35; Cu -3.62 8.82 12.34"}, "notes_on_the_results": {"doubts": ["By r²SCAN+rVV10 this form wouldn't be taken up in 100 s at 100 Pa and then stay for a second, between 100 and 300 °C, so the layer may not form.", "At 200 °C, with the inhibitor at 100 Pa and what it gives off at 0.1 Pa, this layer's free energy is about 0.8 eV a cell above that of the clean face, by r²SCAN+rVV10 and a lone molecule's thermal terms. So it would fill only with more of the inhibitor, or less of that gas."]}, "run_times": ["search for a layer's packing with the learned potential PET-MAD and D3(BJ), 5 runs (127 to 203 atoms): 347 to 920 s each on 32 vCPUs (AMD EPYC, Intel Xeon).", "r²SCAN+rVV10 relaxation, with the learned potential PET-MAD choosing the steps, 3 runs (108 to 146 atoms): 111 to 363 s each on 16 vCPUs (AMD EPYC, Intel Xeon).", "r²SCAN+rVV10 single point, with a search for lower electronic states, 7 runs (108 to 184 atoms): 831 to 3,352 s each on 16 vCPUs (AMD EPYC, Intel Xeon).", "anneals by molecular dynamics, and relaxations with a learned potential, and not DFT, 4 runs (127 to 184 atoms): 147 to 194 s each on one shared H100.", "r²SCAN+rVV10 start of a relaxation, with the learned potential PET-MAD choosing the steps, 20 runs (127 to 184 atoms): 172 to 1,573 s each on 16 vCPUs (AMD EPYC, Intel Xeon).", "r²SCAN+rVV10 relaxation of a molecule in the DFT code, with the learned potential PET-MAD choosing the steps, 2 runs (2 to 20 atoms): 13 to 70 s each on 8 vCPUs (AMD EPYC, Intel Xeon).", "r²SCAN+rVV10 single point of a molecule in the DFT code, with a search for lower electronic states, 2 runs (2 to 20 atoms): 14 to 108 s each on 8 vCPUs (AMD EPYC, Intel Xeon).", "search for a layer's weakest molecule with the learned potential PET-MAD and D3(BJ) (165 atoms): 75 s on 16 vCPUs (AMD EPYC).", "rev-vdW-DF2 single point, with a search for lower electronic states, 6 runs (108 to 184 atoms): 425 to 2,121 s each on 16 vCPUs (AMD EPYC, Intel Xeon).", "optB88-vdW single point, with a search for lower electronic states, 6 runs (108 to 184 atoms): 437 to 1,733 s each on 16 vCPUs (AMD EPYC, Intel Xeon).", "RPBE single point, with a search for lower electronic states, 6 runs (108 to 184 atoms): 524 to 1,896 s each on 16 vCPUs (AMD EPYC, Intel Xeon).", "rev-vdW-DF2 single point of a molecule in the DFT code, with a search for lower electronic states, 2 runs (2 to 20 atoms): 14 to 26 s each on 8 vCPUs (AMD EPYC).", "optB88-vdW single point of a molecule in the DFT code, with a search for lower electronic states, 2 runs (2 to 20 atoms): 14 to 25 s each on 8 vCPUs (AMD EPYC).", "RPBE single point of a molecule in the DFT code, with a search for lower electronic states, 2 runs (2 to 20 atoms): 7 to 13 s each on 8 vCPUs (AMD EPYC).", "r²SCAN+rVV10 single point, with a search for lower electronic states, 3 runs (108 to 165 atoms): 1,706 to 3,108 s each on 32 vCPUs (Intel Xeon)."]}